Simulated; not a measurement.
{"formula": "ZrCuGeSb", "space_group": "P4/nmm", "property": "orbital make-up of the electronic states", "method": {"name": "r²SCAN, with Löwdin's projections of the states", "program": "our DFT code", "known_error": "In our tests on 61 crystals, our DFT code and VASP agreed within 0.05 eV on a centre and 1 point on a share nine times in ten, but another choice of orbitals often changes a share by 10 to 60% of itself, and typically moves a centre by 0.1 eV, or by 0.3 for an early metal's d and 0.7 for a metal's p."}, "notes": ["Our DFT code projects the states on free atoms' orbitals, made orthogonal by Löwdin's method, and our own script averages over energy, so counts and shares are approximate.", "A shell's centre is the mean energy of the middle 80% of its filled states, over all its element's atoms, and its marks are the means around their 10% and 90% points. Its count includes its share of the bonds, so a formally empty shell has one too.", "Energies are from the Fermi level, and states are counted down to −12 eV, or −17 for Zr 4d, Ge 4s, Ge 4p, Sb 5s and Sb 5p. A shell may have gaps between its marks, so its centre is a mean and needn't be a level. Weight in a distant band can pull a mark far out, and the centre too.", "Densities of states are of both spins, and are converged to about 5%, except beside narrow peaks and in dips. Those at the Fermi level are averaged over about 0.1 eV, so beside a steep edge they take in its tail.", "The rest of the states lies in shells that aren't named, such as most elements' outer s, or in no orbital, as between the atoms. Most metals' empty p shells aren't projected on, so their neighbours' counts and shares take in part of that weight.", "These states are calculated without spin–orbit coupling, which would split Sb 5p."], "structure": {"origin_choice": 2, "cell": {"a": 3.869, "c": 10.045}, "sites": [["Zr", "2c", 0.25, 0.25, 0.2863], ["Cu", "2a", 0.75, 0.25, 0], ["Ge", "2b", 0.75, 0.25, 0.5], ["Sb", "2c", 0.25, 0.25, 0.8208]], "relaxed_in": "r²SCAN", "starting_structure": "a calculated one from the Alexandria database"}, "values": {"filled_shells": {"Zr 4d": {"electrons_per_atom": 3.2, "centre_eV": -2.61, "lower_mark_eV": -7.3, "upper_mark_eV": -0.8}, "Cu 3d": {"electrons_per_atom": 9.8, "centre_eV": -3.53, "lower_mark_eV": -4.6, "upper_mark_eV": -2.4}, "Ge 4s": {"electrons_per_atom": 1.4, "centre_eV": -8.6, "lower_mark_eV": -11.3, "upper_mark_eV": -4.2}, "Ge 4p": {"electrons_per_atom": 2.7, "centre_eV": -3.27, "lower_mark_eV": null, "upper_mark_eV": -1.1}, "Sb 5s": {"electrons_per_atom": 1.5, "centre_eV": -10.44, "lower_mark_eV": -11.5, "upper_mark_eV": -6.3}, "Sb 5p": {"electrons_per_atom": 3.8, "centre_eV": -3.8, "lower_mark_eV": -6.0, "upper_mark_eV": -1.2}}, "states_at_the_fermi_level_per_eV_per_atom": 0.15, "mean_states_per_eV_per_atom_in_ranges_from_the_fermi_level": {"−1.5 to 0 eV": 0.37, "−0.3 to 0 eV": 0.15, "0 to 0.3 eV": 0.17, "0 to 1.5 eV": 0.35}, "shares_at_the_fermi_level_percent": {"Zr 4d": 46, "Ge 4p": 24, "Sb 5p": 15, "Cu 3d": 5, "Ge 4s": 4, "the rest": 6}, "states_at_the_fermi_level_per_eV_per_atom_of_its_element": {"Zr 4d": 0.27, "Cu 3d": 0.028, "Ge 4s": 0.022, "Ge 4p": 0.14, "Sb 5s": 0.002, "Sb 5p": 0.09}}, "ground_state": {"method": "r²SCAN", "program": "our DFT code", "energy_above_hull_meV_per_atom": 41, "magnetic_order": "none"}, "notes_on_the_results": {"notes": ["Part of Ge 4p lies far down, among the s bands, which pull its lower mark down to −8.4 eV, so that isn't given as a value.", "Within 1.5 eV of the Fermi level the density of states, per eV and atom and averaged over about 0.1 eV, is highest (0.69) at the lower end of that range. Within 1.5 eV of the Fermi level it is lowest (0.11) at −0.05 eV."]}, "run_times": {"this_property": ["Our DFT code, r²SCAN single point with density of states (8 atoms, 324 k-points, 2,023-point k-mesh for the density of states): 14 s on 16 vCPUs (AMD EPYC)."]}}